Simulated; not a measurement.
{"series": "F going under TaSi₂(10-12)", "what_changes": "the coverage", "about": "These values are gathered from the members' own records, and the series may have further members that aren't given here. A pair of members is compared in the methods that have both. The methods disagree on it if two put it in opposite orders, each by more than any stated margin, and it's otherwise too close to tell if one is within that margin. Signs are counted likewise. A percentage is null where the mean size is within the margin. Agreement between methods doesn't show that they're right.", "quantities": [{"quantity": "the shallow state's energy over that on the face, in eV", "methods_and_checks": ["Plane-wave PAW DFT in VASP 6.6.1, with its usual datasets at 450 eV. rev-vdW-DF2 made the structures, from the proposals of the learned potential PET-MAD. RPBE, BEEF-vdW and r²SCAN+rVV10 are single points on those, with all lengths scaled to each one's own lattice. The face is an ideal one, in a small cell with no other defect, and energies are electronic unless they say otherwise. The shallow zone is the first 2 to 3 Å under the face, and the deep one the next as many. The values are for one atom going under, while any others stay on the face. Our check against measurements, mostly quoted ones, had only lone atoms in pure metals, with no halogen and only two on a lattice site. It added the interstitials' zero-point energies. For the deepest H's energy against the enthalpy of solution in the bulk, in 14 cases (H), rev-vdW-DF2 was off by a mean 0.11 eV (24% of their mean size), and by 21% in the changes between them, which met our mark. The first figure is 42% in RPBE, 52% in BEEF-vdW and 23% in r²SCAN+rVV10. For the face's state against the deepest, beside the enthalpy of segregation, in 15 cases (C, S, Si and H), rev-vdW-DF2 was off by a mean 0.29 eV (23% of their mean size), and by 56% in the changes between them, which missed our mark. The first figure is 25% in RPBE, 25% in BEEF-vdW and 30% in r²SCAN+rVV10. Those on a lattice site were off by 0.70 eV (50%) and 0.75 eV (79%), against measurements that we had marked beforehand as weak. For the barriers against measured ones, most of which are of diffusion in the bulk and were set beside the inner hop's, in 15 cases (C, H, N and O), rev-vdW-DF2 was off by a mean 0.24 eV (18% of their mean size), and by 34% in the changes between them, which missed our mark. The first figure is 17% in RPBE, 19% in BEEF-vdW and 19% in r²SCAN+rVV10."], "members": [{"member": "1.0 on each nm²", "note": "The shallow state has one of the film's atoms 1.2 Å off its site, so its energy includes that rearrangement. The deep state has one of the film's atoms 1.2 Å off its site, so its energy includes that rearrangement.", "rev-vdW-DF2": 3.06, "RPBE": 3.43, "BEEF-vdW": 3.36, "r²SCAN+rVV10": 3.24}, {"member": "4.9 on each nm²", "note": "The shallow state has one of the film's atoms 1.3 Å off its site, so its energy includes that rearrangement. The deep state has one of the film's atoms 1.2 Å off its site, so its energy includes that rearrangement. The top before the deep state isn't on PET-MAD's lowest route, which gave none in DFT, so it may be too high. The path has a hump, at which no saddle was found. The top before the deep state may be too high, as another route couldn't be settled in DFT. The search hadn't ended after 170 DFT calculations. The top before the deep state is mainly a motion of other atoms than the one that goes in, so its prefactors are rough.", "rev-vdW-DF2": 3.32, "RPBE": 3.63, "BEEF-vdW": 3.57, "r²SCAN+rVV10": 3.48}], "agreement": {"margin": 0.05, "all methods": {"on_each_member's_sign": {"agree": 2, "disagree": 0}, "on_each_pair's_order": {"agree": 1, "disagree": 0}}, "RPBE against rev-vdW-DF2": {"on_each_member's_sign": {"agree": 2, "disagree": 0}, "on_each_pair's_order": {"agree": 1, "disagree": 0}, "mean_difference": 0.34, "mean_absolute_difference_as_percent_of_the_mean_size": 10.7, "mean_absolute_difference_in_changes_between_members_as_percent_of_their_mean_size": 23.1}, "BEEF-vdW against rev-vdW-DF2": {"on_each_member's_sign": {"agree": 2, "disagree": 0}, "on_each_pair's_order": {"agree": 1, "disagree": 0}, "mean_difference": 0.275, "mean_absolute_difference_as_percent_of_the_mean_size": 8.6, "mean_absolute_difference_in_changes_between_members_as_percent_of_their_mean_size": 19.2}, "r²SCAN+rVV10 against rev-vdW-DF2": {"on_each_member's_sign": {"agree": 2, "disagree": 0}, "on_each_pair's_order": {"agree": 1, "disagree": 0}, "mean_difference": 0.17, "mean_absolute_difference_as_percent_of_the_mean_size": 5.3, "mean_absolute_difference_in_changes_between_members_as_percent_of_their_mean_size": 7.7}}}, {"quantity": "the deep state's energy over that on the face, in eV", "methods_and_checks": ["Plane-wave PAW DFT in VASP 6.6.1, with its usual datasets at 450 eV. rev-vdW-DF2 made the structures, from the proposals of the learned potential PET-MAD. RPBE, BEEF-vdW and r²SCAN+rVV10 are single points on those, with all lengths scaled to each one's own lattice. The face is an ideal one, in a small cell with no other defect, and energies are electronic unless they say otherwise. The shallow zone is the first 2 to 3 Å under the face, and the deep one the next as many. The values are for one atom going under, while any others stay on the face. Our check against measurements, mostly quoted ones, had only lone atoms in pure metals, with no halogen and only two on a lattice site. It added the interstitials' zero-point energies. For the deepest H's energy against the enthalpy of solution in the bulk, in 14 cases (H), rev-vdW-DF2 was off by a mean 0.11 eV (24% of their mean size), and by 21% in the changes between them, which met our mark. The first figure is 42% in RPBE, 52% in BEEF-vdW and 23% in r²SCAN+rVV10. For the face's state against the deepest, beside the enthalpy of segregation, in 15 cases (C, S, Si and H), rev-vdW-DF2 was off by a mean 0.29 eV (23% of their mean size), and by 56% in the changes between them, which missed our mark. The first figure is 25% in RPBE, 25% in BEEF-vdW and 30% in r²SCAN+rVV10. Those on a lattice site were off by 0.70 eV (50%) and 0.75 eV (79%), against measurements that we had marked beforehand as weak. For the barriers against measured ones, most of which are of diffusion in the bulk and were set beside the inner hop's, in 15 cases (C, H, N and O), rev-vdW-DF2 was off by a mean 0.24 eV (18% of their mean size), and by 34% in the changes between them, which missed our mark. The first figure is 17% in RPBE, 19% in BEEF-vdW and 19% in r²SCAN+rVV10."], "members": [{"member": "1.0 on each nm²", "note": "The shallow state has one of the film's atoms 1.2 Å off its site, so its energy includes that rearrangement. The deep state has one of the film's atoms 1.2 Å off its site, so its energy includes that rearrangement.", "rev-vdW-DF2": 3.64, "RPBE": 3.93, "BEEF-vdW": 3.9, "r²SCAN+rVV10": 3.76}, {"member": "4.9 on each nm²", "note": "The shallow state has one of the film's atoms 1.3 Å off its site, so its energy includes that rearrangement. The deep state has one of the film's atoms 1.2 Å off its site, so its energy includes that rearrangement. The top before the deep state isn't on PET-MAD's lowest route, which gave none in DFT, so it may be too high. The path has a hump, at which no saddle was found. The top before the deep state may be too high, as another route couldn't be settled in DFT. The search hadn't ended after 170 DFT calculations. The top before the deep state is mainly a motion of other atoms than the one that goes in, so its prefactors are rough.", "rev-vdW-DF2": 3.63, "RPBE": 3.95, "BEEF-vdW": 3.88, "r²SCAN+rVV10": 3.74}, {"member": "9.8 on each nm²", "note": "The layer has rebuilt the face, with one of the film's atoms 1.4 Å off its clean site. The film's sites are counted from that form, and other such forms may be lower. The state on the face isn't the lowest that was found. A structure with one of the film's atoms moved by over 1.5 Å lies 0.64 eV lower, in rev-vdW-DF2 on the structures' mesh, and such structures weren't sought for themselves. The shallow state isn't the lowest that was found. A structure with one of the film's atoms moved by over 1.5 Å lies 1.83 eV lower, in rev-vdW-DF2 on the structures' mesh, and such structures weren't sought for themselves. The deep state isn't the lowest that was found. A structure with one of the film's atoms moved by over 1.5 Å lies 0.63 eV lower, in rev-vdW-DF2 on the structures' mesh, and such structures weren't sought for themselves.", "rev-vdW-DF2": 3.23, "RPBE": 3.4, "BEEF-vdW": 3.41, "r²SCAN+rVV10": 3.33}], "agreement": {"margin": 0.05, "all methods": {"on_each_member's_sign": {"agree": 3, "disagree": 0}, "on_each_pair's_order": {"agree": 2, "disagree": 0, "too_close_to_tell": 1}}, "RPBE against rev-vdW-DF2": {"on_each_member's_sign": {"agree": 3, "disagree": 0}, "on_each_pair's_order": {"agree": 2, "disagree": 0, "too_close_to_tell": 1}, "mean_difference": 0.26, "mean_absolute_difference_as_percent_of_the_mean_size": 7.4, "mean_absolute_difference_in_changes_between_members_as_percent_of_their_mean_size": 36.6}, "BEEF-vdW against rev-vdW-DF2": {"on_each_member's_sign": {"agree": 3, "disagree": 0}, "on_each_pair's_order": {"agree": 2, "disagree": 0, "too_close_to_tell": 1}, "mean_difference": 0.23, "mean_absolute_difference_as_percent_of_the_mean_size": 6.6, "mean_absolute_difference_in_changes_between_members_as_percent_of_their_mean_size": 19.5}, "r²SCAN+rVV10 against rev-vdW-DF2": {"on_each_member's_sign": {"agree": 3, "disagree": 0}, "on_each_pair's_order": {"agree": 2, "disagree": 0, "too_close_to_tell": 1}, "mean_difference": 0.11, "mean_absolute_difference_as_percent_of_the_mean_size": 3.1, "mean_absolute_difference_in_changes_between_members_as_percent_of_their_mean_size": 4.9}}}, {"quantity": "the barrier from the face to the shallow state, in eV", "methods_and_checks": ["Plane-wave PAW DFT in VASP 6.6.1, with its usual datasets at 450 eV. rev-vdW-DF2 made the structures, from the proposals of the learned potential PET-MAD. RPBE, BEEF-vdW and r²SCAN+rVV10 are single points on those, with all lengths scaled to each one's own lattice. The face is an ideal one, in a small cell with no other defect, and energies are electronic unless they say otherwise. The shallow zone is the first 2 to 3 Å under the face, and the deep one the next as many. The values are for one atom going under, while any others stay on the face. Our check against measurements, mostly quoted ones, had only lone atoms in pure metals, with no halogen and only two on a lattice site. It added the interstitials' zero-point energies. For the deepest H's energy against the enthalpy of solution in the bulk, in 14 cases (H), rev-vdW-DF2 was off by a mean 0.11 eV (24% of their mean size), and by 21% in the changes between them, which met our mark. The first figure is 42% in RPBE, 52% in BEEF-vdW and 23% in r²SCAN+rVV10. For the face's state against the deepest, beside the enthalpy of segregation, in 15 cases (C, S, Si and H), rev-vdW-DF2 was off by a mean 0.29 eV (23% of their mean size), and by 56% in the changes between them, which missed our mark. The first figure is 25% in RPBE, 25% in BEEF-vdW and 30% in r²SCAN+rVV10. Those on a lattice site were off by 0.70 eV (50%) and 0.75 eV (79%), against measurements that we had marked beforehand as weak. For the barriers against measured ones, most of which are of diffusion in the bulk and were set beside the inner hop's, in 15 cases (C, H, N and O), rev-vdW-DF2 was off by a mean 0.24 eV (18% of their mean size), and by 34% in the changes between them, which missed our mark. The first figure is 17% in RPBE, 19% in BEEF-vdW and 19% in r²SCAN+rVV10."], "members": [{"member": "1.0 on each nm²", "note": "The shallow state has one of the film's atoms 1.2 Å off its site, so its energy includes that rearrangement. The deep state has one of the film's atoms 1.2 Å off its site, so its energy includes that rearrangement.", "rev-vdW-DF2": 3.29, "RPBE": 3.59, "BEEF-vdW": 3.54, "r²SCAN+rVV10": 3.44}, {"member": "4.9 on each nm²", "note": "The shallow state has one of the film's atoms 1.3 Å off its site, so its energy includes that rearrangement. The deep state has one of the film's atoms 1.2 Å off its site, so its energy includes that rearrangement. The top before the deep state isn't on PET-MAD's lowest route, which gave none in DFT, so it may be too high. The path has a hump, at which no saddle was found. The top before the deep state may be too high, as another route couldn't be settled in DFT. The search hadn't ended after 170 DFT calculations. The top before the deep state is mainly a motion of other atoms than the one that goes in, so its prefactors are rough.", "rev-vdW-DF2": 3.66, "RPBE": 3.91, "BEEF-vdW": 3.87, "r²SCAN+rVV10": 3.82}], "agreement": {"margin": 0.05, "all methods": {"on_each_member's_sign": {"agree": 2, "disagree": 0}, "on_each_pair's_order": {"agree": 1, "disagree": 0}}, "RPBE against rev-vdW-DF2": {"on_each_member's_sign": {"agree": 2, "disagree": 0}, "on_each_pair's_order": {"agree": 1, "disagree": 0}, "mean_difference": 0.275, "mean_absolute_difference_as_percent_of_the_mean_size": 7.9, "mean_absolute_difference_in_changes_between_members_as_percent_of_their_mean_size": 13.5}, "BEEF-vdW against rev-vdW-DF2": {"on_each_member's_sign": {"agree": 2, "disagree": 0}, "on_each_pair's_order": {"agree": 1, "disagree": 0}, "mean_difference": 0.23, "mean_absolute_difference_as_percent_of_the_mean_size": 6.6, "mean_absolute_difference_in_changes_between_members_as_percent_of_their_mean_size": 10.8}, "r²SCAN+rVV10 against rev-vdW-DF2": {"on_each_member's_sign": {"agree": 2, "disagree": 0}, "on_each_pair's_order": {"agree": 1, "disagree": 0}, "mean_difference": 0.155, "mean_absolute_difference_as_percent_of_the_mean_size": 4.5, "mean_absolute_difference_in_changes_between_members_as_percent_of_their_mean_size": 2.7}}}]}